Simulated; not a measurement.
{"material": "amorphous SiO₂/largely crystalline HfO₂ with an oxide layer of 50% Ce and 50% Sr", "family": "dipole layers between amorphous silica and largely crystalline hafnia", "design": {"dopant": "Sr", "codopant": "Ce", "share": 50}, "added_cations_1e14_per_cm2": {"Ce": 3.63, "Sr": 3.63}, "method": "Learned potentials made this structure. NEP89 quenched the two films, and PET-MAD relaxed them, and then, with every mass set to 25 u, melted the middle of the stack at 5000 K, held it at 3200 K for 4.5 ps, cooled it to 1400 K in 9 ps and then to 100 K, and relaxed it. r²SCAN at 500 eV (PAW, Γ point, dipole correction) then relaxed it for up to 12 steps, towards 0.12 eV/Å. Atoms tagged 0 stayed where the potentials put them, and those tagged 2 moved as one body. The undoped stacks' and crystalline oxides' values were calculated beforehand in the DFT code, with the same PAW files. A threshold shift is the vacuum step of a blank, which is the same stack with a layer of HfO₂, less this stack's.", "check_against_measurements": "This method missed its check: for six elements, differences between mean shifts were 0.32 V off, where 0.25 was allowed and predicting no change gives 0.44. That supports a large change's direction, and not its size. The other quantities are unchecked. No measured shift was compared for Ce. Measured with Sr alone, in other stacks: the most negative of five caps of unknown dose (Kirsch et al., Applied Physics Letters, 2008), whose shifts were 0.25 to 0.6 V in size (Sivasubramani et al., VLSI Symposium 2007).", "limits": "There is no silicon channel, gate metal or fixed charge, and the layer was put at the interface by hand. The potentials have no explicit long-range electrostatics. PET-MAD's energies favour large dipoles more than r²SCAN's do, so it probably exaggerates differences between layers. The slab's free faces can set its gap. The melt's height is fixed by an assumed volume for each oxide, which the added thickness mostly repeats.", "note": "This is one small glass. Its step scatters from glass to glass by 0.6 to 1.2 V, depending on the layer, so only the mean of many is a prediction. A state's shares are as the DFT code divides it among the atoms, and another division would give other shares.", "zero_of_the_shifts": "The blank only adds HfO₂ to HfO₂, which should shift nothing, yet its vacuum step lies 0.26 ± 0.05 V from that of the stack with no layer, for an unknown cause. So the zero of these shifts is unsure by about that much, and those from the blank were mostly more negative than the measured ones.", "threshold_shift_of_all_cells_V": {"mean": -0.709, "standard_error": 0.071, "cells": 123, "mean_from_the_stack_with_no_layer": -0.44}, "r2SCAN": {"vacuum_step_hafnia_less_silica_eV": -1.352, "slab_gap_eV": 1.114, "highest_filled_state_shares": {"O": 0.95, "Si": 0.04, "Hf": 0.0, "Sr": 0.01, "Ce": 0.0}, "lowest_empty_state_shares": {"O": 0.04, "Si": 0.0, "Hf": 0.0, "Sr": 0.0, "Ce": 0.95}, "threshold_shift_V": -0.168, "largest_force_left_eV_per_angstrom": 0.109, "dopants": {"Ce": {"effective_coordination_number": 4.91, "oxygen_bond_angstrom": 2.233, "share_of_its_oxygens_on_Si": 0.32, "share_of_its_oxygens_on_Hf": 0.63}, "Sr": {"effective_coordination_number": 5.72, "oxygen_bond_angstrom": 2.569, "share_of_its_oxygens_on_Si": 0.39, "share_of_its_oxygens_on_Hf": 0.65}}, "Si_O_Si_bridges": 44, "oxygens_on_one_Si": 8, "O_O_bonds": 0}, "structure_from_the_learned_potentials": {"cell_angstrom": [10.5, 10.5, 29.0], "elements": "O Si O Si O O O Si O O Si Si O O Si Si O Si O Si O O O O O O Si O O Si Si O Si O O O O O O O O O Si O Si Si Si Si O O O O O O O O Si Si O O O O Si Si O O Si O O O O Si O O Hf O Hf O O O O O O O Hf Hf O Hf O O O O O O O O O O O Hf O Hf O O O Hf Hf O Hf O Hf O O O O Hf O O O O O Hf Hf Hf O Hf O Hf O O O O O Hf Hf O Hf Hf Hf O Hf O Hf O Sr O O Sr O Ce O O Sr O O O Sr O Ce O O O Ce Ce", "tags": "10011010111001110001011000111001110010000001100101111000100010110011111012112111111111122212211122222221211122212221212122211111222121122221112211111111111111111111", "positions_angstrom": [[6.236, 1.417, 12.066], [8.084, 5.656, 6.45], [2.458, 1.23, 7.646], [1.388, 1.851, 13.564], [4.282, 6.116, 9.77], [4.621, 7.228, 5.355], [2.426, 3.09, 9.702], [8.967, 0.831, 7.034], [2.422, 4.829, 11.637], [5.464, 8.259, 10.235], [2.874, 3.347, 11.213], [7.81, 8.662, 6.651], [7.625, 8.585, 8.285], [8.304, 6.884, 10.424], [2.245, 6.392, 11.919], [6.545, 9.162, 9.417], [8.011, 5.58, 8.078], [2.859, 3.557, 5.617], [8.404, 7.239, 6.123], [7.816, 6.716, 11.988], [5.014, 1.647, 7.093], [8.267, 7.815, 13.038], [0.149, 0.957, 12.996], [6.356, 9.006, 6.02], [0.539, 3.223, 7.815], [4.599, 8.04, 7.818], [5.908, 2.638, 11.051], [9.296, 4.496, 10.201], [6.197, 6.419, 11.902], [5.016, 5.669, 5.769], [3.93, 6.607, 8.245], [7.176, 9.9, 10.716], [1.211, 7.408, 9.075], [1.617, 7.191, 10.655], [9.648, 1.973, 6.086], [4.716, 5.544, 7.347], [1.569, 0.508, 10.281], [10.43, 6.488, 8.802], [6.643, 5.344, 5.685], [5.637, 10.237, 8.608], [2.336, 6.854, 8.002], [2.965, 3.714, 7.228], [6.07, 1.26, 8.24], [9.01, 2.854, 12.48], [4.973, 6.942, 10.995], [10.417, 3.417, 6.296], [4.815, 8.59, 6.289], [9.855, 10.196, 12.312], [9.85, 0.458, 8.329], [9.735, 10.083, 10.719], [8.349, 0.046, 12.932], [2.276, 2.311, 12.29], [0.269, 8.958, 12.813], [3.967, 4.629, 5.022], [7.546, 1.38, 7.592], [0.984, 8.976, 8.894], [6.854, 10.4, 12.234], [3.644, 0.997, 6.504], [3.87, 9.921, 6.074], [9.304, 4.615, 6.065], [4.47, 3.255, 11.403], [1.226, 3.705, 5.313], [9.017, 5.868, 9.341], [8.527, 4.051, 11.58], [8.76, 9.914, 6.246], [3.258, 1.998, 5.257], [0.339, 10.361, 9.524], [5.791, 9.595, 13.15], [5.907, 2.189, 9.515], [1.542, 6.537, 13.352], [3.447, 5.686, 17.853], [2.073, 2.758, 8.181], [0.748, 3.001, 14.454], [3.277, 9.152, 22.156], [5.52, 9.056, 15.176], [1.622, 5.522, 19.726], [1.525, 8.037, 22.442], [1.606, 0.217, 20.361], [2.517, 0.288, 18.006], [1.266, 6.512, 16.392], [6.909, 6.036, 18.53], [7.415, 0.68, 18.552], [4.848, 0.279, 19.642], [2.805, 2.985, 18.137], [3.262, 9.602, 19.784], [3.332, 4.395, 19.539], [9.114, 3.97, 16.197], [10.276, 0.124, 23.544], [8.524, 4.222, 23.971], [5.023, 4.221, 23.978], [10.039, 0.589, 18.798], [8.527, 1.416, 23.919], [1.527, 9.476, 23.968], [4.909, 5.644, 19.88], [10.362, 3.077, 18.466], [6.589, 8.659, 18.216], [10.275, 9.152, 22.155], [8.524, 9.474, 23.97], [5.025, 6.664, 23.921], [3.277, 5.372, 23.547], [10.272, 1.374, 21.96], [3.277, 0.121, 23.547], [1.522, 6.666, 23.913], [8.514, 3.775, 20.443], [1.521, 1.417, 23.917], [10.415, 9.502, 19.985], [10.383, 4.413, 19.999], [0.076, 9.032, 15.557], [6.775, 0.122, 23.547], [3.278, 3.902, 22.156], [8.524, 2.786, 22.445], [9.885, 5.724, 18.523], [6.771, 3.903, 22.157], [3.277, 1.375, 21.965], [5.026, 9.473, 23.974], [1.349, 1.642, 18.96], [6.77, 6.626, 21.965], [3.199, 8.268, 18.185], [6.773, 9.153, 22.155], [9.718, 1.144, 16.265], [10.275, 6.624, 21.96], [8.524, 8.037, 22.444], [6.774, 5.371, 23.549], [1.532, 6.999, 18.324], [5.049, 3.163, 20.159], [8.386, 5.482, 17.273], [8.508, 8.923, 20.351], [5.125, 7.116, 18.373], [1.528, 4.224, 23.97], [3.276, 6.625, 21.963], [5.029, 1.416, 23.923], [0.048, 8.448, 18.261], [8.526, 6.663, 23.914], [8.585, 2.079, 17.703], [6.6, 4.451, 19.909], [10.276, 3.9, 22.155], [5.025, 8.035, 22.446], [1.527, 2.786, 22.443], [10.276, 5.372, 23.544], [7.432, 9.578, 15.558], [6.618, 9.762, 19.823], [5.299, 7.33, 16.249], [5.024, 2.785, 22.447], [6.774, 1.377, 21.963], [1.043, 4.056, 16.519], [8.553, 5.37, 12.56], [7.197, 3.581, 18.17], [3.367, 6.319, 15.218], [8.693, 7.052, 16.131], [10.134, 7.442, 14.32], [7.338, 2.032, 15.968], [4.583, 10.417, 16.177], [5.159, 1.728, 17.735], [1.55, 8.198, 20.298], [3.736, 7.148, 12.066], [4.984, 8.31, 20.244], [2.673, 9.847, 12.114], [6.977, 3.818, 11.167], [2.396, 9.861, 16.014], [1.531, 3.105, 20.392], [2.332, 0.794, 14.353], [3.429, 8.625, 14.67], [8.759, 9.259, 17.003], [8.848, 2.169, 14.568]]}, "structure_after_r2SCAN": {"cell_angstrom": [10.5, 10.5, 29.0], "elements": "O Si O Si O O O Si O O Si Si O O Si Si O Si O Si O O O O O O Si O O Si Si O Si O O O O O O O O O Si O Si Si Si Si O O O O O O O O Si Si O O O O Si Si O O Si O O O O Si O O Hf O Hf O O O O O O O Hf Hf O Hf O O O O O O O O O O O Hf O Hf O O O Hf Hf O Hf O Hf O O O O Hf O O O O O Hf Hf Hf O Hf O Hf O O O O O Hf Hf O Hf Hf Hf O Hf O Hf O Sr O O Sr O Ce O O Sr O O O Sr O Ce O O O Ce Ce", "tags": "10011010111001110001011000111001110010000001100101111000100010110011111012112111111111122212211122222221211122212221212122211111222121122221112211111111111111111111", "positions_angstrom": [[6.349, 1.555, 12.049], [8.084, 5.656, 6.45], [2.458, 1.23, 7.646], [1.399, 1.928, 13.485], [4.322, 6.14, 9.768], [4.621, 7.228, 5.355], [2.487, 3.103, 9.676], [8.967, 0.831, 7.034], [2.428, 4.869, 11.575], [5.516, 8.284, 10.252], [2.921, 3.403, 11.174], [7.81, 8.662, 6.651], [7.625, 8.585, 8.285], [8.295, 6.893, 10.399], [2.27, 6.424, 11.876], [6.568, 9.184, 9.405], [8.011, 5.58, 8.078], [2.859, 3.557, 5.617], [8.404, 7.239, 6.123], [7.851, 6.737, 11.974], [5.014, 1.647, 7.093], [8.346, 7.854, 12.976], [0.156, 1.057, 12.924], [6.356, 9.006, 6.02], [0.539, 3.223, 7.815], [4.599, 8.04, 7.818], [5.943, 2.731, 11.005], [9.36, 4.527, 10.136], [6.223, 6.46, 11.935], [5.016, 5.669, 5.769], [3.93, 6.607, 8.245], [7.213, 10.008, 10.635], [1.209, 7.414, 9.059], [1.642, 7.222, 10.628], [9.648, 1.973, 6.086], [4.716, 5.544, 7.347], [1.588, 0.536, 10.24], [10.43, 6.488, 8.802], [6.643, 5.344, 5.685], [5.637, 10.237, 8.608], [2.336, 6.854, 8.002], [2.965, 3.714, 7.228], [6.07, 1.26, 8.24], [9.02, 2.834, 12.266], [5.015, 6.962, 10.994], [10.417, 3.417, 6.296], [4.815, 8.59, 6.289], [9.916, 10.28, 12.24], [9.85, 0.458, 8.329], [9.744, 10.116, 10.666], [8.406, 0.102, 12.852], [2.316, 2.363, 12.228], [0.386, 9.06, 12.7], [3.967, 4.629, 5.022], [7.546, 1.38, 7.592], [0.984, 8.976, 8.894], [6.925, 10.513, 12.144], [3.644, 0.997, 6.504], [3.87, 9.921, 6.074], [9.304, 4.615, 6.065], [4.514, 3.341, 11.407], [1.226, 3.705, 5.313], [9.018, 5.894, 9.318], [8.544, 4.095, 11.469], [8.76, 9.914, 6.246], [3.258, 1.998, 5.257], [0.36, 10.373, 9.494], [5.814, 9.705, 12.992], [5.866, 2.193, 9.506], [1.565, 6.555, 13.304], [3.439, 6.06, 17.606], [2.073, 2.758, 8.181], [0.757, 3.088, 14.356], [3.335, 9.506, 21.83], [5.598, 9.277, 15.022], [1.667, 5.858, 19.485], [1.583, 8.392, 22.116], [1.668, 0.591, 20.059], [2.577, 0.644, 17.711], [1.348, 7.0, 16.114], [7.049, 6.49, 18.423], [7.439, 1.088, 18.345], [4.892, 0.652, 19.362], [2.849, 3.364, 17.81], [3.321, 9.985, 19.504], [3.373, 4.726, 19.248], [9.12, 4.326, 15.943], [10.334, 0.479, 23.218], [8.582, 4.576, 23.645], [5.081, 4.576, 23.652], [10.06, 0.996, 18.588], [8.585, 1.77, 23.594], [1.585, 9.83, 23.642], [4.942, 5.991, 19.58], [10.447, 3.444, 18.122], [6.598, 9.078, 17.917], [10.332, 9.506, 21.829], [8.582, 9.828, 23.644], [5.083, 7.019, 23.595], [3.334, 5.726, 23.221], [10.33, 1.729, 21.634], [3.335, 0.475, 23.221], [1.58, 7.02, 23.587], [8.574, 3.994, 20.064], [1.579, 1.772, 23.591], [10.475, 9.889, 19.696], [10.438, 4.745, 19.681], [0.07, 9.402, 15.338], [6.833, 0.477, 23.221], [3.336, 4.256, 21.83], [8.581, 3.141, 22.119], [9.955, 6.066, 18.212], [6.829, 4.257, 21.831], [3.335, 1.729, 21.639], [5.084, 9.827, 23.648], [1.397, 1.998, 18.638], [6.828, 6.98, 21.639], [3.276, 8.628, 17.911], [6.831, 9.508, 21.829], [9.605, 1.388, 16.139], [10.333, 6.978, 21.634], [8.582, 8.392, 22.118], [6.832, 5.725, 23.223], [1.607, 7.348, 18.109], [5.092, 3.526, 19.866], [8.382, 5.832, 17.035], [8.565, 9.291, 19.999], [5.216, 7.472, 18.143], [1.586, 4.578, 23.644], [3.334, 6.98, 21.637], [5.086, 1.77, 23.597], [0.178, 8.873, 17.964], [8.584, 7.017, 23.588], [8.586, 2.496, 17.531], [6.643, 4.83, 19.653], [10.334, 4.254, 21.829], [5.083, 8.389, 22.12], [1.585, 3.14, 22.117], [10.334, 5.726, 23.218], [7.455, 9.972, 15.324], [6.658, 10.143, 19.557], [5.441, 7.516, 16.045], [5.082, 3.139, 22.121], [6.832, 1.731, 21.637], [1.04, 4.476, 16.202], [8.559, 5.362, 12.514], [7.181, 4.046, 17.863], [3.519, 6.506, 15.024], [8.726, 7.429, 15.951], [10.253, 7.647, 14.253], [7.286, 2.413, 15.802], [4.614, 10.614, 15.99], [5.172, 2.045, 17.396], [1.62, 8.551, 19.99], [3.766, 7.155, 12.054], [5.045, 8.678, 19.956], [2.816, 9.935, 12.042], [6.991, 3.933, 11.029], [2.434, 9.947, 15.881], [1.586, 3.44, 20.069], [2.358, 0.877, 14.248], [3.525, 8.796, 14.477], [8.81, 9.669, 16.771], [8.801, 2.358, 14.393]]}, "run_times": ["melt and quench of 2 cells with the learned potential PET-MAD, 64 runs (164 atoms): 2,319 to 6,924 s each on 4 vCPUs (AMD EPYC, Intel Xeon).", "r²SCAN relaxation, 128 runs (164 atoms): 512 to 8,379 s each on 16 vCPUs (AMD EPYC, Intel Xeon).", "HSE06 single point, 4 runs (164 atoms): 915 to 1,430 s each on 16 vCPUs (Intel Xeon)."]}